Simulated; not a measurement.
{"formula": "V", "space_group": "Fd-3m", "property": "plasma frequency and Fermi velocity", "method": {"name": "r²SCAN", "program": "The DFT code and BoltzTraP2 26.3.1", "known_error": "In our tests on 28 metals, its plasma frequencies missed the measured ones by 13% in the median and were mostly too high, most of all in the magnets Fe and FeSn, at 1.7 and 2.6 times the measured."}, "notes": ["BoltzTraP2 interpolated the bands from 220 irreducible k-points. The sums over the Fermi surface are at 300 K, without spin–orbit coupling. The plasma frequency is Drude's, unscreened. All electrons are taken to have one mean free path λ, which isn't calculated. Correlations that make electrons heavier are left out.", "These are the figures of the magnetic order that is given, and can change much with that order.", "The remaining notes are on the crystal's structure and ground state.", "r²SCAN can give a metal moments that are too large, or that the real one lacks, and can choose the wrong order."], "caution": "The crystal's structure or ground state is in some doubt; see the notes after the results.", "values": {"plasma_frequency_eV": 3.0, "rms_fermi_velocity_1e5_m_per_s": 1.61, "resistivity_times_mean_free_path_1e-16_ohm_m2": 12.0}, "measured": ["Measured on V (Im-3m): plasma energy 5.29 eV (from infrared Drude fit, optical).", "Measured on V (Im-3m): plasma energy 5.16 eV (Drude fit by eye to infrared optical constants)."], "structure": {"origin_choice": 2, "cell": {"a": 6.912}, "sites": [["V", "8a", 0.125, 0.125, 0.125], ["V", "16d", 0.5, 0.5, 0.5]], "relaxed_in": "r²SCAN", "starting_structure": "a calculated one from the Alexandria database"}, "ground_state": {"method": "r²SCAN", "program": "dft", "energy_above_hull_meV_per_atom": 107, "magnetic_order": "antiferromagnetic"}, "notes_on_the_results": {"notes": ["On their own k-mesh, these sums have 1.82 states per eV and atom at the Fermi level.", "The remaining notes are on the crystal's structure and ground state.", "Another structure of this formula, a measured one (COD 4302557) in space group Im-3m, lies 107 meV per atom below the crystal."]}, "run_times": {"this_property": ["r²SCAN single point with band energies, 2 runs (6 atoms, 10×10×10 k-mesh, spin-polarised): 31 s (bands at 45 k-points) and 42 s (bands at 104 k-points) on 4 vCPUs (AMD EPYC).", "r²SCAN single point with band energies, 3 runs (6 atoms, 10×10×10 k-mesh, spin-polarised): from 8 s (bands at 220 k-points) to 14 s (bands at 320 k-points) on 16 vCPUs (AMD EPYC), summing to 31 s.", "BoltzTraP2, band interpolation and Boltzmann transport, 3 runs (6 atoms, 14 bands): from 12 s (104 irreducible k-points) to 14 s (45 irreducible k-points) on 4 vCPUs (Intel Xeon), summing to 38 s.", "Together these used 16 vCPU-minutes."]}}